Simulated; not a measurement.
{"formula": "V2GaN", "space_group": "P6_3/mmc", "property": "orbital make-up of the electronic states", "method": {"name": "r²SCAN, with Löwdin's projections of the states", "program": "our DFT code", "known_error": "In our tests on 61 crystals, our DFT code and VASP agreed within 0.05 eV on a centre and 1 point on a share nine times in ten, but another choice of orbitals often changes a share by 10 to 60% of itself, and typically moves a centre by 0.1 eV, or by 0.3 for an early metal's d and 0.7 for a metal's p."}, "notes": ["Our DFT code projects the states on free atoms' orbitals, made orthogonal by Löwdin's method, and our own script averages over energy, so counts and shares are approximate.", "A shell's centre is the mean energy of the middle 80% of its filled states, over all its element's atoms, and its marks are the means around their 10% and 90% points. Its count includes its share of the bonds, so a formally empty shell has one too.", "What a shell has below the lowest energy that is counted, as in the 2s bands of N, O and F, is left out, so its count can be short.", "Energies are from the Fermi level, and states are counted down to −12 eV, or −17 for Ga 4s. A shell may have gaps between its marks, so its centre is a mean and needn't be a level. Weight in a distant band can pull a mark far out, and the centre too.", "Densities of states are of both spins, and are converged to about 5%, except beside narrow peaks and in dips. Those at the Fermi level are averaged over about 0.1 eV, so beside a steep edge they take in its tail.", "The rest of the states lies in shells that aren't named, such as most elements' outer s, or in no orbital, as between the atoms. Most metals' empty p shells aren't projected on, so their neighbours' counts and shares take in part of that weight.", "The remaining notes are on the crystal's structure and ground state.", "r²SCAN can give a metal moments that are too large, or that the real one lacks, and can choose the wrong order."], "caution": "The crystal's structure or ground state is in some doubt; see the notes after the results.", "structure": {"cell": {"a": 2.876, "c": 13.023}, "sites": [["V", "4f", "1/3", "2/3", 0.587], ["Ga", "2c", "1/3", "2/3", 0.25], ["N", "2a", 0, 0, 0]], "relaxed_in": "r²SCAN", "starting_structure": "a calculated one from the Materials Project"}, "values": {"filled_shells": {"V 3d": {"electrons_per_atom": 3.7, "centre_eV": -2.58, "lower_mark_eV": -6.6, "upper_mark_eV": -0.4}, "Ga 4s": {"electrons_per_atom": 1.1, "centre_eV": -6.85, "lower_mark_eV": -10.1, "upper_mark_eV": -3.3}, "Ga 4p": {"electrons_per_atom": 2.3, "centre_eV": -3.74, "lower_mark_eV": -8.3, "upper_mark_eV": -1.6}, "N 2p": {"electrons_per_atom": 4.1, "centre_eV": -6.38, "lower_mark_eV": -7.7, "upper_mark_eV": -4.9}}, "states_at_the_fermi_level_per_eV_per_atom": 0.68, "mean_states_per_eV_per_atom_in_ranges_from_the_fermi_level": {"−1.5 to 0 eV": 0.49, "−0.3 to 0 eV": 0.57, "0 to 0.3 eV": 0.74, "0 to 1.5 eV": 0.89}, "shares_at_the_fermi_level_percent": {"V 3d": 89, "Ga 4p": 4, "N 2p": 4, "Ga 4s": 1, "the rest": 2}, "states_at_the_fermi_level_per_eV_per_atom_of_its_element": {"V 3d": 1.21, "Ga 4s": 0.021, "Ga 4p": 0.1, "N 2p": 0.1}}, "ground_state": {"method": "r²SCAN", "program": "our DFT code", "energy_above_hull_meV_per_atom": 7, "magnetic_order": "antiferromagnetic"}, "notes_on_the_results": {"notes": ["Within 1.5 eV of the Fermi level the density of states, per eV and atom and averaged over about 0.1 eV, is highest (1.19) at +1.45 eV. Within 1.5 eV of the Fermi level it is lowest (0.36) at −0.90 eV.", "The remaining notes are on the crystal's structure and ground state.", "In its magnetic order, a distortion strains the crystal by up to 0.3% and shifts atoms by up to 0.01 Å, which is averaged out in the structure that is given."]}, "run_times": {"this_property": ["Our DFT code, r²SCAN single point with density of states (16 atoms, 252 k-points, 1,495-point k-mesh for the density of states, spin-polarised): 50 s on 16 vCPUs (AMD EPYC)."]}}